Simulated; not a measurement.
{"formula": "RbKThCl6", "space_group": "P-31c", "property": "band gap", "method": {"name": "HSE06, without phonons or spin–orbit coupling, but for the values that name the coupling", "program": "dft"}, "notes": ["HSE06's band edges were sought on its k-mesh, at points where the ground state's bands lie at or near their edges, and where its own levels pointed to a narrower gap. So a place that symmetry doesn't fix is usually taken from those bands, and is only rough.", "The change that spin–orbit coupling makes to the gap is from HSE06 made self-consistent with it.", "Coordinates of k are in the reciprocal axes of the conventional cell."], "structure": {"cell": {"a": 7.755, "c": 12.372}, "sites": [["Rb", "2b", 0, 0, 0], ["K", "2c", "1/3", "2/3", 0.25], ["Th", "2d", "2/3", "1/3", 0.25], ["Cl", "12i", 0.0406, 0.3852, 0.6279]], "relaxed_in": "r²SCAN+rVV10", "starting_structure": "a calculated one from the Alexandria database"}, "values": {"band_gap_eV": 6.74, "gap_type": "direct", "valence_top_at": "near k = (0.67, −0.33, 0.33)", "conduction_bottom_at": "near k = (0.67, −0.33, 0.33)", "least_direct_gap_eV": 6.74, "band_gap_with_spin_orbit_eV": 6.7, "least_direct_gap_with_spin_orbit_eV": 6.7}, "ground_state": {"method": "r²SCAN+rVV10", "program": "dft", "energy_above_hull_meV_per_atom": 71, "band_gap_eV": 5.3, "band_gap_with_spin_orbit_eV": 5.23, "magnetic_order": "none"}, "notes_on_the_results": {"on_the_method": {"known_error": "In our tests on 19 halides to which it gave over 6 eV, HSE06 was 2 eV narrower than the measured gap on average."}}, "run_times": {"this_property": ["HSE06 single point with band energies (18 atoms, 12 k-points, bands at 2 k-points): 14 s on 16 vCPUs (AMD EPYC).", "HSE06 single point (18 atoms, 12 k-points): 17 s on 16 vCPUs (Intel Xeon).", "HSE06+SOC single point (18 atoms, 12 k-points): 95 s on 16 vCPUs (Intel Xeon).", "Together these used 34 vCPU-minutes."]}}